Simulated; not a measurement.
{"formula": "GeSb", "space_group": "P-3m1", "property": "relaxed structure and formation energy", "method": {"name": "r²SCAN+rVV10", "program": "dft", "known_error": "On layered crystals in our tests, it missed measured formation enthalpies by 0.08 eV per atom and volumes by 1.9% on average. Its competing phases and elements may have used any of our builds. Put on one zero, their energies agreed within 0.13 meV per atom in nine of ten, but about one magnetic run in fifty ended in another state."}, "notes": ["The values with spin–orbit coupling rest on a further run, with no atom moved. All the others leave it out.", "The hull is built from a list of measured and predicted phases of these elements, in the same method. Most of those were relaxed by a learned potential and then loosely by DFT, which in a few left the potential's cell as it was.", "The states at the Fermi level are averaged over about 0.1 eV."], "structure": {"cell": {"a": 4.165, "c": 7.381}, "sites": [["Ge", "2c", 0, 0, 0.1658], ["Sb", "2d", "1/3", "2/3", 0.3256]], "relaxed_in": "r²SCAN+rVV10", "before_relaxation": {"source": "a calculated one from the Alexandria database", "space_group": "P-3m1", "cell": {"a": 4.244, "c": 7.39}, "sites": [["Ge", "2c", 0, 0, 0.169], ["Sb", "2d", "1/3", "2/3", 0.3294]]}}, "values": {"formation_energy_eV_per_atom": 0.095, "energy_above_hull_meV_per_atom": 95, "cohesive_energy_eV_per_atom": 3.33, "band_gap_eV": 0.0, "states_at_fermi_level_per_eV_per_atom": 0.13, "unenhanced_sommerfeld_coefficient_mJ_per_K2_per_mol_of_atoms": 0.31, "density_g_per_cm3": 5.82, "volume_Å3_per_atom": 27.72, "magnetic_order": "none", "formation_energy_with_spin_orbit_eV_per_atom": 0.097, "band_gap_with_spin_orbit_eV": 0.0, "states_at_fermi_level_with_spin_orbit_per_eV_per_atom": 0.13, "dimensions_of_bonding": 2, "is_polar": false, "nearest_neighbours_Å": {"Ge–Ge": 2.45, "Ge–Sb": 2.68}, "neighbours": {"Ge": "1 Ge at 2.45 Å and 3 Sb at 2.68 Å", "Sb": "3 Ge at 2.68 Å [trigonal pyramid]"}, "shortest_distances_of_other_pairs_Å": {"Sb–Sb": 3.52}, "lowest_mixture_of_other_formulas": [{"formula": "Ge", "share_of_atoms": 0.5}, {"formula": "Sb", "share_of_atoms": 0.5}], "energy_above_that_mixture_meV_per_atom": 95}, "notes_on_the_results": {"notes": ["DFT reaches this structure both by itself and after a learned potential has taken the relaxation's first steps. No distortion of lower symmetry was looked for, except any that an order of spins or orbitals brings, so the crystal may be unstable against one.", "The strongest bonds, judged by their lengths, form layers, and the shortest contact between those is Sb–Sb at 3.52 Å.", "The formation energy is relative to diamond Ge and rhombohedral Sb.", "Another structure of this formula, one built by analogy with a form of GeAs, in space group C2/m, lies 42 meV per atom below the crystal. That structure has a formation energy of 0.053 eV per atom and 28.1 Å³ per atom, and is listed with 12 atoms in its primitive cell. On its own mesh of k-points, that structure's gap is 0.4 eV in r²SCAN+rVV10 (a full calculation, which looks between those k-points, may find it up to 1 eV narrower, or closed).", "No moments survive from a start with parallel spins.", "Its electrons could fill whole bands, but these overlap the next by at least 0.73 eV."]}, "run_times": {"relaxation_and_ground_state": ["The learned potential PET-MAD, first guess at the structure, which DFT may not use (4 atoms): 16 s on 4 vCPUs (AMD EPYC).", "r²SCAN+rVV10 single point, 4 runs (4 atoms): from 5 s (81 k-points, spin-polarised) to 8 s (375 k-points, spin-polarised, light settings) on 4 vCPUs (Intel Xeon), summing to 24 s.", "r²SCAN+rVV10 relaxation, 4 runs (4 atoms): from 9 s (196 k-points, 5 steps) to 31 s (375 k-points, 7 steps) on 4 vCPUs (Intel Xeon), summing to 81 s.", "r²SCAN+rVV10 relaxation (4 atoms, 2,187 k-points, 7 steps): 15 s on 16 vCPUs (Intel Xeon).", "r²SCAN+rVV10 single point with band energies (4 atoms, 450 k-points, bands at 238 k-points): 40 s on 4 vCPUs (Intel Xeon).", "r²SCAN+rVV10 single point with density of states (4 atoms, 1,536 k-points): 7 s on 16 vCPUs (Intel Xeon).", "r²SCAN+rVV10+SOC single point with density of states (4 atoms, 1,536 k-points): 19 s on 16 vCPUs (Intel Xeon).", "Together these used 22 vCPU-minutes."]}}